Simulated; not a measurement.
{"conductor": "IrAl (CsCl type)", "boundary": "Σ9 (114)[1-10] symmetric tilt boundary", "disorientation_deg": 38.9, "series": ["The resistance of grain boundaries in IrAl (CsCl type): symmetric tilt about [1-10]", "The resistance of grain boundaries in IrAl (CsCl type): the misorientation of the (114) twin, on other planes through [1-10]", "The resistance of the Σ9 (114)[1-10] symmetric tilt boundary in cubic conductors"], "method": "Landauer transmission at zero bias between two semi-infinite perfect crystals, from plane-wave PAW DFT in our DFT code, in r²SCAN, PBEsol, LAK (the meta-GGA of Lebeda, Aschebrock and Kümmel) and PBEsol+SOC (with spin–orbit coupling), all on one structure. The junction's potential comes from a slab of 134 atoms, with about 15 Å or more of each crystal, k-points that span 38 Å or more, a Gaussian smearing of 0.1 eV and no search for lower electronic states. The program then solved that slab again with Fermi–Dirac occupations at 300 K, on k-points that it chose for an error of 1% in the resistance (196 inequivalent ones in r²SCAN, where the table of runs counts the first run's). Each crystal's potential comes from a bulk run of its own. The plane waves fade out smoothly around 570 eV in r²SCAN, 330 eV in PBEsol, 570 eV in LAK and 330 eV in PBEsol+SOC. The conductance per area, G, is averaged over the electrons' energies at 300 K, with the atoms at rest, and is summed over 1,227 inequivalent k-points in r²SCAN, which the program refined. With G₁ and G₂ the perfect crystals' ballistic conductances, the specific resistance is 1/G − (1/G₁ + 1/G₂)/2, a formula that takes the arriving electrons' directions to be randomised. 1 fΩ m² is 10⁻¹⁵ Ω m².", "structure_found_by": "The clean boundary is flat, ordered and at 0 K. 1,304 trials on interatomic potentials, ranked by the learned potential PET-MAD, proposed its forms, at the crystal's own composition. r²SCAN relaxed the best in a periodic bicrystal, whose boundaries are about 12 Å apart, and this is the lowest that ended soundly, or the simplest that ties with it. It was then set between two perfect crystals at r²SCAN's lattice, which were held at the offset of that bicrystal's grains, and r²SCAN relaxed the 18 Å between them again, in a slab with about 7 Å or more of each.", "tests": "On 15 ordered grain boundaries in 11 conductors, 25 Å of each crystal in the slab changed the resistance by at most 0.5%. Relaxing a region about 10 Å thicker around each of those boundaries changed its resistance by at most 2%. As a second code, SIESTA with TBtrans repeated 200 of our smaller ordered boundaries in PBEsol, on the same structures and by the same formula. Of those, 95 had a guest, and 183 were drawn at random. It gave no result on 2 more. Our DFT code's whole resistance differed from SIESTA's by a median 1.3%, and by at most 20%.", "lab_check": "We found no usable measurement of the resistance of a boundary or fault in such a compound. On elemental metals' clean boundaries this method missed its lab check, as in earlier studies, since real polycrystals resisted up to several times as much.", "doubts": ["Some of these results are doubtful; see the notes after them."], "results": {"r²SCAN": {"specific_resistance_fOhm_m2": 7.87, "conductance_per_fOhm_m2": 0.09051, "perfect_crystal's_ballistic_conductance_per_fOhm_m2": 0.315, "percent_of_channels_reflected": 71.3, "program's_estimate_of_the_k_sum's_error_in_the_conductance_percent": 0.7}, "PBEsol": {"specific_resistance_fOhm_m2": 7.15, "conductance_per_fOhm_m2": 0.09849, "perfect_crystal's_ballistic_conductance_per_fOhm_m2": 0.332, "percent_of_channels_reflected": 70.4, "program's_estimate_of_the_k_sum's_error_in_the_conductance_percent": 0.7}, "LAK": {"specific_resistance_fOhm_m2": 9.47, "conductance_per_fOhm_m2": 0.07695, "perfect_crystal's_ballistic_conductance_per_fOhm_m2": 0.284, "percent_of_channels_reflected": 72.9, "program's_estimate_of_the_k_sum's_error_in_the_conductance_percent": 0.7}, "PBEsol+SOC": {"specific_resistance_fOhm_m2": 8.1, "conductance_per_fOhm_m2": 0.08854, "perfect_crystal's_ballistic_conductance_per_fOhm_m2": 0.313, "percent_of_channels_reflected": 71.8, "program's_estimate_of_the_k_sum's_error_in_the_conductance_percent": 0.8}}, "range_across_methods_as_percent_of_their_mean": 28.5, "resistivity_that_one_such_boundary_across_a_line_every_10_nm_would_add_uOhm_cm": {"r²SCAN": 78.7, "PBEsol": 71.5, "LAK": 94.7, "PBEsol+SOC": 81.0}, "copper_calculated_likewise": {"boundary": "Σ5 (210)[001] symmetric tilt boundary", "specific_resistance_fOhm_m2": {"r²SCAN": 0.142, "PBEsol": 0.14, "LAK": 0.146}, "this_boundary's_over_that": {"r²SCAN": 55, "PBEsol": 51, "LAK": 65}}, "the_boundary": {"about": "In r²SCAN, for the clean boundary in the periodic bicrystal. A bond joins unlike atoms within 3.24 Å. An atom is disturbed if its neighbours lie, as a root mean square, over a tenth of the shortest bond from their places in either grain.", "lattice_constants_A": [2.994, 2.994, 2.994], "energy_J_m2": 1.361, "excess_volume_A3_per_A2": 0.48, "repeat's_area_A2": 38.0, "the_boundary's_plane_is": "no mirror or glide plane", "disturbed_atoms_per_nm2": 36.8, "net_bonds_missing_per_nm2": 15.8, "shortest_distances_A": {"bicrystal": {"Al–Al": 2.66, "Al–Ir": 2.45, "Ir–Ir": 2.68}, "bulk": {"Al–Al": 2.99, "Al–Ir": 2.59, "Ir–Ir": 2.99}}}, "its_electrons": {"method": "r²SCAN", "percent_reflected_at_0.15_eV_below_the_Fermi_level_at_it_and_0.15_eV_above": [60, 71, 77], "least_and_most_Bader_charge_e": {"between_the_crystals": {"Al": [2.09, 2.33], "Ir": [-3.33, -1.6]}, "in_the_lower_crystal": {"Al": 2.33, "Ir": -2.33}}}, "structure": {"repeat_in_the_plane_A": [[4.2336, 0.0, 0.0], [0.0, 8.9808, 0.0]], "lower_crystal": {"fills_the_heights_below_A": 3.125, "vectors_A": [[4.2336, 0.0, 0.0], [0.0, 8.9808, 0.0], [-2.1168, 1.9957, 0.7056]], "atoms_A": [["Ir", 2.117, 4.577, 6.3], ["Al", 2.117, 6.074, 8.417]]}, "atoms_between_A": [["Al", 0.0, 1.076, 3.482], ["Ir", 2.117, 5.573, 3.472], ["Al", 2.117, 3.069, 4.187], ["Ir", 0.0, 7.559, 4.196], ["Al", 0.0, 5.061, 4.898], ["Ir", 2.117, 0.575, 4.879], ["Al", 2.117, 7.055, 5.614], ["Ir", 0.0, 2.558, 5.602], ["Ir", 2.117, 4.559, 6.268], ["Al", 0.0, 0.064, 6.333], ["Ir", 0.0, 6.543, 7.011], ["Al", 2.117, 2.045, 7.029], ["Al", 0.0, 4.041, 7.744], ["Ir", 2.117, 8.54, 7.702], ["Al", 2.117, 6.013, 8.428], ["Ir", 0.0, 1.536, 8.437], ["Ir", 2.117, 3.516, 9.096], ["Al", 0.0, 8.005, 9.175], ["Ir", 0.0, 5.503, 9.819], ["Al", 2.117, 1.103, 9.957], ["Ir", 2.117, 7.467, 10.512], ["Al", 0.0, 2.95, 10.648], ["Al", 2.117, 4.946, 11.222], ["Ir", 0.0, 0.492, 11.218], ["Al", 0.0, 6.97, 12.37], ["Ir", 0.0, 4.498, 12.545], ["Al", 2.117, 8.822, 12.568], ["Ir", 2.117, 2.297, 13.055], ["Al", 2.117, 4.896, 13.873], ["Ir", 0.0, 0.317, 13.897], ["Al", 0.0, 2.825, 14.432], ["Ir", 2.117, 7.331, 14.59], ["Al", 2.117, 0.886, 15.218], ["Ir", 0.0, 5.354, 15.292], ["Al", 0.0, 7.827, 15.918], ["Ir", 2.117, 3.356, 15.955], ["Al", 2.117, 5.865, 16.652], ["Ir", 0.0, 1.372, 16.667], ["Al", 0.0, 3.875, 17.322], ["Ir", 2.117, 8.374, 17.407], ["Al", 2.117, 1.88, 18.055], ["Ir", 0.0, 6.378, 18.089], ["Al", 0.0, 8.876, 18.765], ["Ir", 2.117, 4.377, 18.78], ["Al", 2.117, 6.882, 19.478], ["Ir", 0.0, 2.396, 19.486], ["Al", 0.0, 4.891, 20.18], ["Ir", 2.117, 0.406, 20.202], ["Al", 2.117, 2.898, 20.894], ["Ir", 0.0, 7.39, 20.893]], "upper_crystal": {"fills_the_heights_above_A": 21.248, "vectors_A": [[-4.2336, 0.0, 0.0], [0.0, -8.9808, 0.0], [2.1168, -1.9957, 0.7056]], "atoms_A": [["Ir", 2.117, 4.404, 18.779], ["Al", 2.117, 2.907, 20.896]]}}, "notes_on_the_results": {"doubts": ["In the transmission's longer slab r²SCAN leaves a force of 0.18 eV/Å on a relaxed atom."]}, "run_times": ["r²SCAN relaxation between two leads, in our DFT code (90 atoms): 11 s on one H200.", "r²SCAN transmission in our DFT code (134 atoms): 407 s on one H200.", "PBEsol transmission in our DFT code (134 atoms): 237 s on one H200.", "LAK transmission in our DFT code (134 atoms): 530 s on one H200.", "PBEsol+SOC transmission in our DFT code (134 atoms): 987 s on one H200."]}